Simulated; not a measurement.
{"formula": "GaSeF", "space_group": "Pnnm", "property": "large polarons", "method": {"name": "r²SCAN+rVV10, by Fröhlich's model and Feynman's solution of it, from the band masses, the Born charges and the vibrations at Γ, with the response to a field in r²SCAN", "program": "dft", "known_error": "In our tests on six simple semiconductors and halides, the electrons' coupling lay within 20% of the value that follows from measurements in five (listed by Devreese, arXiv:cond-mat/0004497) and was half of it in CuCl (whose measured phonon we took from memory), and holes, edges of d or f bands and compounds of Pb, Bi or Po weren't tested."}, "notes": ["Spin–orbit coupling is left out. Where an edge is made of the levels of Se, other than s levels, it can change that carrier's mass severalfold, and the other values change with the mass.", "Masses are in electron masses, at the polar phonons' energy from each band edge, and α is the Fröhlich coupling. The model leaves out short-range forces, which can trap a carrier whatever its α.", "The remaining notes are on the crystal's structure and ground state.", "The gap in r²SCAN+rVV10 is typically 20 to 30% too narrow, by our tests."], "caution": "Some of these results are doubtful; see the notes after them.", "values": {"electron_frohlich_coupling": 1.34, "electron_polaron_binding_meV": 40, "electron_polaron_mass_m_e": 0.35, "hole_frohlich_coupling": 3.05, "hole_polaron_binding_meV": 95, "hole_polaron_mass_m_e": null, "mean_longitudinal_polar_phonon_meV": 29}, "structure": {"cell": {"a": 5.15, "b": 11.728, "c": 3.801}, "sites": [["Ga", "4g", 0.0412, 0.1736, 0], ["Se", "4g", 0.1777, 0.6422, 0], ["F", "4g", 0.2138, 0.9288, 0]], "relaxed_in": "r²SCAN+rVV10", "starting_structure": "a calculated one from the Alexandria database"}, "ground_state": {"method": "r²SCAN+rVV10", "program": "dft", "energy_above_hull_meV_per_atom": 99, "magnetic_order": "none"}, "notes_on_the_results": {"notes": ["ε∞ is 4.60 and ε₀ is 9.56, and 1/ε∞ − 1/ε₀, as a mean over directions, is 0.114. The longitudinal polar modes that screen most lie between 20 and 36 meV.", "Electrons, at Γ: the conductivity mass is 0.27, and α uses ⟨√m⟩² = 0.28. Summed over the polar modes, α is 1.34, and with a mean phonon of 29 meV the length √(ħ/2mω) is 21.5 Å. The polaron is bound by 39.9 meV, and its mass is 0.35.", "Holes, at Γ: the conductivity mass is 1.1, and α uses ⟨√m⟩² = 1.7. Summed over the polar modes, α is 3.05, and with a mean phonon of 30 meV the length √(ħ/2mω) is 8.7 Å. The polaron is bound by 95.3 meV, and its mass is 8.3. With the band's anisotropy, the coupling is taken to add to the polaron's mass as α = 6.21 would in a round band. By direction and band, the masses run from about 0.29 to 10 or more, so one mass stands for them only roughly. The polaron's mass counts as no value, since at so strong a coupling it rises steeply with any error in α, and the carrier may trap itself."]}, "run_times": {"this_property": ["r²SCAN+rVV10 finite-difference Γ-point phonons with their ground state (12 atoms, 40 k-points): 53 s on 16 vCPUs (Intel Xeon).", "r²SCAN DFPT permittivity and Born charges with their ground state (12 atoms, 40 k-points, further k-points of its own for the field's response): 35 s on 16 vCPUs (Intel Xeon).", "r²SCAN+rVV10 single point with band energies (12 atoms, 40 k-points, bands at 56 k-points): 14 s on 16 vCPUs (Intel Xeon).", "Together these used 27 vCPU-minutes."]}}